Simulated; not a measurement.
{"material": "amorphous SiO₂/largely crystalline HfO₂ with an oxide layer of Po, at 10.9×10¹⁴ cations/cm²", "family": "thinner and thicker dipole layers between amorphous silica and largely crystalline hafnia", "design": {"dopant": "Po", "codopant": null, "share": 50, "cations": 12}, "added_cations_1e14_per_cm2": {"Po": 10.88}, "method": "Learned potentials made this structure. NEP89 quenched the two films, and PET-MAD relaxed them, and then, with every mass set to 25 u, melted the middle of the stack at 5000 K, held it at 3200 K for 4.5 ps, cooled it to 1400 K in 9 ps and then to 100 K, and relaxed it. r²SCAN at 500 eV (PAW, Γ point, dipole correction) then relaxed it for up to 12 steps, towards 0.12 eV/Å. Atoms tagged 0 stayed where the potentials put them, and those tagged 2 moved as one body. The undoped stacks' and crystalline oxides' values were calculated beforehand in the DFT code, with the same PAW files. A threshold shift is the vacuum step of a blank, which is the same stack with a layer of HfO₂, less this stack's. The blank's layer has as many cations as this one. What HSE06 adds to the blank is taken from a blank with eight. No cell was tested for whether bonds still join the silica to the hafnia.", "check_against_measurements": "At this dose the method failed its check. With La, Al and Y, mean shifts from the blank were 0.37 V off, where predicting no shift gives 0.29, though the three came out in the measured order. From the stack with no layer, which wasn't the check's zero, they were 0.20 V off. The measured values were interpolated or scaled from other doses, and the other elements and quantities are unchecked at this one. No measured shift was compared for Po.", "limits": "There is no silicon channel, gate metal or fixed charge, and the layer was put at the interface by hand. The potentials have no explicit long-range electrostatics. PET-MAD's energies favour large dipoles more than r²SCAN's do, so it probably exaggerates differences between layers. The slab's free faces can set its gap. The melt's height is fixed by an assumed volume for each oxide, which the added thickness mostly repeats.", "note": "This is one small glass. Its step scatters from glass to glass by 0.6 to 1.2 V, depending on the layer, so only the mean of many is a prediction. A state's shares are as the DFT code divides it among the atoms, and another division would give other shares.", "zero_of_the_shifts": "The blank only adds HfO₂ to HfO₂, which should shift nothing, yet its vacuum step lies 0.41 ± 0.05 V from that of the stack with no layer, for an unknown cause. So the zero of these shifts is unsure by about that much, and those from the blank were mostly more negative than the measured ones.", "threshold_shift_of_all_cells_V": {"mean": -0.994, "standard_error": 0.062, "cells": 125, "mean_from_the_stack_with_no_layer": -0.578}, "r2SCAN": {"vacuum_step_hafnia_less_silica_eV": -1.158, "slab_gap_eV": 2.903, "highest_filled_state_shares": {"Si": 0.0, "O": 0.95, "Hf": 0.05, "Po": 0.0}, "lowest_empty_state_shares": {"Si": 0.0, "O": 0.47, "Hf": 0.03, "Po": 0.49}, "threshold_shift_V": -0.813, "largest_force_left_eV_per_angstrom": 0.333, "dopants": {"Po": {"effective_coordination_number": 3.77, "oxygen_bond_angstrom": 2.091, "share_of_its_oxygens_on_Si": 0.34, "share_of_its_oxygens_on_Hf": 0.31}}, "Si_O_Si_bridges": 43, "oxygens_on_one_Si": 11, "O_O_bonds": 0}, "structure_from_the_learned_potentials": {"cell_angstrom": [10.5, 10.5, 31.0], "elements": "Si O Si O O Si Si O Si O O O O Si O Si O O O O Si O Si O O Si Si Si O O O O Si O O Si O O O Si O O O Si O Si O O O O O O O Si Si O O O O O O O Si Si Si O Si O O Si O O O Hf O O O Hf Hf O Hf O O O O O O O O O O Hf O O O Hf O O O Hf O O O O O Hf O O O Hf O Hf O Hf Hf O Hf O O O O O Hf Hf O Hf Hf O O O Hf O Hf Hf O O Hf O O O Hf O Hf Hf O O Po O O Po O O O Po O Po O O Po Po O O O O Po O O Po O O O Po Po Po O Po O O O O", "tags": "000011000110111111111010000111101010110101001101010011001110000000001100122111212212122122211111112122112221221221221211122211112212211221222111111111111111111111111111111111111111", "positions_angstrom": [[4.75, 7.036, 8.56], [2.42, 5.132, 5.814], [0.911, 1.338, 6.079], [9.968, 1.146, 5.31], [8.073, 0.913, 12.298], [7.352, 5.675, 9.238], [4.015, 5.354, 6.192], [6.361, 6.863, 8.77], [9.177, 10.267, 5.743], [10.191, 8.361, 9.584], [3.675, 1.679, 11.781], [8.077, 5.046, 7.913], [0.431, 3.586, 13.754], [4.341, 0.433, 10.981], [6.415, 4.623, 10.113], [9.691, 9.604, 10.477], [3.07, 5.019, 10.04], [8.72, 7.509, 12.755], [5.776, 10.481, 11.554], [2.224, 8.547, 9.392], [1.653, 4.747, 9.279], [4.184, 5.686, 7.801], [3.119, 8.24, 10.69], [8.884, 2.545, 8.025], [4.571, 6.675, 5.404], [6.017, 2.934, 6.167], [1.333, 4.062, 6.408], [4.908, 0.226, 15.024], [10.498, 9.591, 11.891], [7.266, 5.399, 12.474], [3.394, 9.666, 11.334], [9.097, 10.41, 7.383], [0.485, 4.004, 11.988], [2.568, 8.235, 5.423], [4.64, 5.39, 12.094], [8.727, 3.839, 7.052], [8.073, 9.474, 10.638], [7.061, 1.205, 9.669], [7.56, 3.459, 5.962], [8.634, 6.166, 11.912], [10.188, 4.301, 6.415], [5.903, 3.15, 12.344], [1.618, 2.688, 5.573], [0.97, 7.788, 8.776], [1.055, 6.196, 8.881], [7.27, 0.326, 11.048], [4.386, 8.223, 7.5], [10.059, 2.612, 11.822], [6.209, 0.022, 7.419], [9.907, 0.556, 9.746], [0.701, 8.116, 7.241], [10.209, 9.089, 5.223], [0.694, 4.037, 10.33], [3.1, 5.532, 11.571], [6.171, 10.5, 5.789], [0.667, 1.459, 7.679], [8.452, 6.226, 10.294], [4.525, 0.791, 9.392], [4.404, 7.497, 10.055], [5.818, 1.536, 5.328], [7.659, 10.104, 5.213], [1.819, 3.884, 7.929], [4.148, 8.184, 5.877], [5.887, 1.155, 8.529], [1.2, 8.951, 5.937], [4.926, 4.071, 5.775], [9.696, 1.158, 8.269], [5.078, 9.391, 5.288], [9.965, 5.304, 12.257], [6.059, 4.615, 11.701], [1.77, 10.483, 5.949], [5.759, 2.565, 7.738], [9.223, 6.008, 20.16], [4.294, 2.438, 25.362], [0.293, 9.442, 23.774], [6.734, 5.91, 20.321], [4.902, 0.0, 16.632], [5.27, 9.438, 21.645], [6.96, 7.688, 24.26], [8.1, 7.685, 18.296], [4.296, 5.937, 25.361], [3.15, 0.689, 25.784], [6.621, 0.558, 22.109], [5.593, 7.687, 25.732], [9.581, 2.928, 19.923], [0.296, 5.94, 23.774], [5.544, 9.441, 23.776], [1.373, 5.998, 20.055], [0.341, 4.188, 25.729], [8.07, 2.438, 23.971], [8.072, 5.939, 23.969], [2.689, 4.356, 20.276], [6.704, 7.744, 22.169], [9.343, 1.617, 17.788], [4.112, 0.743, 21.778], [5.265, 5.892, 21.638], [5.76, 1.543, 14.475], [1.411, 0.698, 22.098], [8.4, 4.189, 25.782], [0.085, 5.995, 21.696], [5.541, 2.44, 23.775], [3.152, 7.689, 25.783], [6.826, 7.3, 15.708], [4.264, 3.986, 21.46], [0.29, 2.437, 23.771], [9.545, 2.437, 25.359], [3.149, 4.189, 25.787], [4.174, 7.684, 21.968], [5.591, 4.188, 25.732], [9.548, 9.438, 25.362], [3.822, 7.632, 15.722], [9.545, 5.937, 25.359], [0.344, 0.69, 25.731], [8.016, 4.277, 20.531], [1.709, 4.189, 24.258], [2.822, 9.44, 23.972], [2.642, 0.561, 20.312], [5.544, 5.938, 23.774], [4.361, 1.738, 19.545], [9.463, 7.764, 21.95], [1.511, 4.303, 22.078], [8.402, 0.69, 25.786], [4.296, 9.439, 25.361], [6.959, 0.689, 24.261], [7.287, 0.073, 18.144], [10.387, 9.611, 21.653], [7.958, 7.646, 20.542], [5.937, 3.074, 17.357], [2.819, 2.44, 23.973], [2.823, 5.938, 23.972], [5.532, 2.249, 21.567], [5.592, 0.69, 25.733], [1.708, 0.688, 24.257], [2.705, 7.728, 20.511], [10.405, 6.112, 17.029], [8.071, 9.439, 23.978], [1.71, 7.689, 24.258], [3.817, 9.378, 20.111], [8.402, 7.686, 25.786], [0.343, 7.69, 25.73], [6.958, 4.189, 24.258], [9.443, 4.239, 22.008], [8.444, 0.991, 19.535], [0.224, 2.549, 21.645], [4.813, 5.074, 15.491], [8.181, 4.326, 18.316], [10.368, 7.639, 18.308], [1.268, 9.401, 20.222], [6.302, 8.812, 19.946], [0.29, 5.335, 14.941], [2.605, 7.096, 11.736], [7.06, 2.384, 20.195], [2.374, 0.501, 18.122], [2.05, 9.515, 16.637], [0.951, 8.471, 14.559], [6.725, 4.854, 16.705], [2.171, 7.934, 18.011], [3.141, 3.95, 18.279], [3.504, 5.855, 16.959], [9.073, 2.275, 13.55], [2.074, 4.787, 15.676], [6.675, 4.117, 22.139], [1.502, 7.607, 22.141], [3.423, 0.79, 14.584], [5.365, 7.368, 14.39], [8.961, 9.477, 20.107], [5.448, 9.417, 14.248], [10.022, 3.499, 17.849], [2.069, 4.597, 12.391], [9.468, 3.951, 15.822], [0.029, 9.281, 17.072], [9.781, 9.185, 13.779], [4.099, 2.142, 17.59], [4.205, 2.586, 13.532], [1.73, 2.485, 20.219], [6.406, 8.825, 17.849], [10.155, 0.777, 14.276], [9.464, 0.948, 21.446], [5.52, 5.953, 17.874], [3.873, 6.082, 20.089]]}, "structure_after_r2SCAN": {"cell_angstrom": [10.5, 10.5, 31.0], "elements": "Si O Si O O Si Si O Si O O O O Si O Si O O O O Si O Si O O Si Si Si O O O O Si O O Si O O O Si O O O Si O Si O O O O O O O Si Si O O O O O O O Si Si Si O Si O O Si O O O Hf O O O Hf Hf O Hf O O O O O O O O O O Hf O O O Hf O O O Hf O O O O O Hf O O O Hf O Hf O Hf Hf O Hf O O O O O Hf Hf O Hf Hf O O O Hf O Hf Hf O O Hf O O O Hf O Hf Hf O O Po O O Po O O O Po O Po O O Po Po O O O O Po O O Po O O O Po Po Po O Po O O O O", "tags": "000011000110111111111010000111101010110101001101010011001110000000001100122111212212122122211111112122112221221221221211122211112212211221222111111111111111111111111111111111111111", "positions_angstrom": [[4.75, 7.036, 8.56], [2.42, 5.132, 5.814], [0.911, 1.338, 6.079], [9.968, 1.146, 5.31], [8.098, 0.957, 12.31], [7.34, 5.669, 9.219], [4.015, 5.354, 6.192], [6.361, 6.863, 8.77], [9.177, 10.267, 5.743], [10.167, 8.351, 9.564], [3.626, 1.665, 11.731], [8.077, 5.046, 7.913], [0.301, 3.802, 13.839], [4.339, 0.417, 10.98], [6.409, 4.608, 10.08], [9.659, 9.593, 10.45], [3.086, 4.989, 10.041], [8.622, 7.459, 12.788], [5.776, 10.538, 11.608], [2.194, 8.562, 9.444], [1.659, 4.739, 9.284], [4.184, 5.686, 7.801], [3.112, 8.211, 10.709], [8.884, 2.545, 8.025], [4.571, 6.675, 5.404], [6.017, 2.934, 6.167], [1.333, 4.062, 6.408], [4.668, 0.441, 15.108], [10.44, 9.533, 11.889], [7.341, 5.249, 12.444], [3.45, 9.612, 11.381], [9.097, 10.41, 7.383], [0.508, 4.054, 12.033], [2.568, 8.235, 5.423], [4.677, 5.368, 12.088], [8.727, 3.839, 7.052], [8.045, 9.491, 10.669], [7.052, 1.223, 9.68], [7.56, 3.459, 5.962], [8.617, 6.153, 11.879], [10.188, 4.301, 6.415], [5.863, 3.094, 12.28], [1.618, 2.688, 5.573], [0.97, 7.788, 8.776], [1.095, 6.202, 8.887], [7.268, 0.372, 11.073], [4.386, 8.223, 7.5], [10.187, 2.599, 11.899], [6.209, 0.022, 7.419], [9.891, 0.554, 9.75], [0.701, 8.116, 7.241], [10.209, 9.089, 5.223], [0.699, 4.067, 10.356], [3.128, 5.491, 11.57], [6.171, 10.5, 5.789], [0.667, 1.459, 7.679], [8.419, 6.25, 10.277], [4.536, 0.744, 9.39], [4.385, 7.472, 10.054], [5.818, 1.536, 5.328], [7.659, 10.104, 5.213], [1.819, 3.884, 7.929], [4.148, 8.184, 5.877], [5.887, 1.155, 8.529], [1.2, 8.951, 5.937], [4.926, 4.071, 5.775], [9.696, 1.158, 8.269], [5.078, 9.391, 5.288], [10.03, 5.411, 12.177], [6.08, 4.56, 11.669], [1.77, 10.483, 5.949], [5.759, 2.565, 7.738], [8.729, 6.233, 20.047], [3.778, 2.63, 25.263], [-0.222, 9.634, 23.674], [6.237, 6.116, 20.243], [4.49, 0.328, 16.727], [4.752, 9.651, 21.562], [6.444, 7.88, 24.16], [7.628, 7.9, 18.178], [3.781, 6.129, 25.262], [2.635, 0.881, 25.684], [6.11, 0.746, 21.986], [5.077, 7.879, 25.632], [9.091, 3.14, 19.837], [-0.22, 6.132, 23.674], [5.029, 9.633, 23.676], [0.866, 6.193, 19.941], [-0.175, 4.38, 25.629], [7.554, 2.63, 23.871], [7.557, 6.13, 23.869], [2.182, 4.558, 20.187], [6.18, 7.953, 22.059], [8.943, 1.855, 17.686], [3.601, 0.951, 21.689], [4.754, 6.091, 21.542], [5.582, 1.712, 14.557], [0.905, 0.89, 21.991], [7.885, 4.38, 25.682], [-0.417, 6.194, 21.601], [5.026, 2.631, 23.676], [2.636, 7.881, 25.684], [6.467, 7.301, 15.536], [3.757, 4.191, 21.357], [-0.225, 2.629, 23.672], [9.03, 2.629, 25.259], [2.634, 4.381, 25.687], [3.657, 7.88, 21.848], [5.076, 4.379, 25.632], [9.033, 9.629, 25.262], [3.483, 7.977, 15.833], [9.029, 6.129, 25.259], [-0.172, 0.881, 25.631], [7.514, 4.475, 20.432], [1.193, 4.38, 24.158], [2.306, 9.631, 23.872], [2.137, 0.766, 20.232], [5.029, 6.13, 23.675], [3.867, 1.974, 19.453], [8.939, 7.957, 21.866], [0.998, 4.502, 21.967], [7.887, 0.882, 25.687], [3.78, 9.631, 25.261], [6.443, 0.88, 24.161], [6.898, 0.303, 18.017], [9.902, 9.789, 21.562], [7.447, 7.848, 20.472], [5.33, 3.381, 17.224], [2.304, 2.631, 23.874], [2.307, 6.129, 23.872], [5.038, 2.45, 21.472], [5.076, 0.882, 25.634], [1.193, 0.88, 24.157], [2.204, 7.936, 20.393], [9.817, 6.385, 16.907], [7.555, 9.631, 23.878], [1.195, 7.88, 24.158], [3.32, 9.592, 20.004], [7.886, 7.878, 25.686], [-0.173, 7.882, 25.63], [6.442, 4.38, 24.158], [8.93, 4.447, 21.909], [8.004, 1.222, 19.442], [-0.278, 2.749, 21.556], [4.351, 5.45, 15.404], [7.694, 4.538, 18.214], [9.785, 7.857, 18.247], [0.767, 9.595, 20.112], [5.802, 9.042, 19.821], [-0.152, 5.638, 14.892], [2.624, 7.054, 11.762], [6.581, 2.576, 20.084], [1.846, 0.711, 18.039], [1.513, 9.729, 16.622], [0.467, 8.318, 14.602], [6.262, 5.12, 16.583], [1.739, 8.139, 17.923], [2.601, 4.191, 18.18], [3.077, 6.177, 17.0], [9.158, 2.283, 13.595], [1.643, 5.312, 15.657], [6.163, 4.302, 22.023], [0.978, 7.818, 22.022], [3.232, 0.964, 14.5], [4.882, 7.575, 14.41], [8.494, 9.656, 19.995], [5.317, 9.578, 14.528], [9.543, 3.751, 17.766], [2.13, 4.523, 12.408], [9.094, 4.14, 15.738], [-0.489, 9.513, 17.026], [9.495, 9.247, 13.665], [3.582, 2.393, 17.52], [4.12, 2.644, 13.424], [1.223, 2.686, 20.112], [5.961, 9.111, 17.766], [10.213, 0.755, 14.315], [8.976, 1.135, 21.338], [5.168, 6.252, 17.794], [3.381, 6.282, 19.956]]}, "run_times": ["melt and quench of 2 cells with the learned potential PET-MAD, 64 runs (180 atoms): 2,282 to 5,614 s each on 4 vCPUs (AMD EPYC, Intel Xeon).", "r²SCAN relaxation, 125 runs (180 atoms): 620 to 2,383 s each on 16 vCPUs (AMD EPYC, Intel Xeon).", "HSE06 single point, 4 runs (180 atoms): 995 to 1,113 s each on 16 vCPUs (AMD EPYC)."]}